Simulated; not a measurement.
{"formula": "Ca3RhGa3Ge2", "space_group": "P-62m", "property": "electric field gradients and quadrupole couplings", "method": {"name": "r²SCAN", "program": "dft", "known_error": "In our tests on 74 crystals, 83 quadrupole couplings of various elements lay typically 10% from the measured ones, and within 25% four times in five, though small ones can be far off."}, "notes": ["The gradients are for atoms at rest. Vzz is the tensor's principal value of largest size. A coupling is the size of eQVzz/h, for the isotope's tabulated quadrupole moment Q (Stone, IAEA, INDC(NDS)-0833, 2021)."], "caution": "Some of these results are doubtful; see the notes after them.", "values": {"sites": {"Ca": {"Vzz_1e21_V_per_m2": -0.8, "asymmetry": 0.56, "isotope": "43Ca", "quadrupole_coupling_size_MHz": 0.791, "highest_NQR_line_MHz": 0.164}, "Rh": {"Vzz_1e21_V_per_m2": -3.54, "asymmetry": 0.0}, "Ga": {"Vzz_1e21_V_per_m2": -6.86, "asymmetry": 0.24, "Vzz_axis": "along c", "isotope": "69Ga", "quadrupole_coupling_size_MHz": 28.4, "highest_NQR_line_MHz": 14.3}, "Ge": {"Vzz_1e21_V_per_m2": -16.6, "asymmetry": 0.0, "isotope": "73Ge", "quadrupole_coupling_size_MHz": 78.9, "highest_NQR_line_MHz": 13.1}}}, "structure": {"cell": {"a": 6.917, "c": 4.35}, "sites": [["Ca", "3f", 0.419, 0, 0], ["Rh", "1a", 0, 0, 0], ["Ga", "3g", 0.7701, 0, 0.5], ["Ge", "2d", "1/3", "2/3", 0.5]], "relaxed_in": "r²SCAN", "starting_structure": "a calculated one from the Alexandria database"}, "ground_state": {"method": "r²SCAN", "program": "dft", "energy_above_hull_meV_per_atom": 56, "magnetic_order": "none"}, "notes_on_the_results": {"notes": ["By Löwdin's projections, Ga's p orbital along the axis of Vzz holds 0.87 electrons, and the two across it 0.67 each on average. These counts move charge from anions to cations, so they compare only between sites with like neighbours, and to about 0.03 electron. In our tests such counts followed large changes of a gradient, but not always those of about 10%.", "At Ca, Rh and Ge, a coarser mesh of k-points may change the gradient by up to a quarter, or by 0.04 × 10²¹ V/m² where it is small."]}, "run_times": {"this_property": ["r²SCAN single point with electric field gradients (9 atoms, 2,736 k-points): 21 s on 16 vCPUs (AMD EPYC).", "r²SCAN single point with electric field gradients (9 atoms, 1,215 k-points): 40 s on 4 vCPUs (AMD EPYC).", "r²SCAN single point (9 atoms, 588 k-points): 31 s on 4 vCPUs (AMD EPYC).", "Together these used 10 vCPU-minutes."]}}